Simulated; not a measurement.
{"formula": "CuAuSn", "space_group": "I4/mmm", "property": "vacancy", "of": {"defect": "Au vacancy", "ends_as": "Cu on Au's site beside a vacancy of Cu", "charge": 0}, "method": {"name": "r²SCAN supercell, relaxed in a fixed cell", "program": "dft", "known_error": "In 25 pure metals the vacancy's energy was 0.3 eV from the measured one on average and up to 1.1 eV off; no alloy or metallic compound was checked, and of magnetic compounds only two oxides, whose O vacancies were 0.3 and 0.9 eV too high."}, "notes": ["It is in a supercell of 54 atoms that repeats every 10.8 Å.", "In the compound the chemical potential of Au is at most its element's, and wherever it is lower, the vacancy costs less by as much.", "The values leave out spin–orbit coupling."], "caution": "Some of these results are doubtful; see the notes after them.", "structure": {"cell": {"a": 4.109, "c": 12.839}, "sites": [["Cu", "4c", 0, 0.5, 0], ["Au", "4e", 0, 0, 0.1312], ["Sn", "4e", 0, 0, 0.3451]], "relaxed_in": "r²SCAN", "starting_structure": "a calculated one from the Materials Project"}, "values": {"formation_energy_with_its_atom_put_in_its_element_eV": 0.53, "the_same_with_no_atom_moved_eV": 1.16, "element_as": "fcc Au (space group Fm-3m)", "change_of_net_moment_muB": 0.0}, "ground_state": {"method": "r²SCAN", "program": "dft", "energy_above_hull_meV_per_atom": 24, "magnetic_order": "none"}, "notes_on_the_results": {"notes": ["The energy with no atom moved is rough, since it adds the gain by relaxing as found on the relaxation's coarser k-points.", "Relaxing moves the nearest atoms: 4 Cu by 0.02 to 2.46 Å inwards; 5 Sn by 0.02 to 0.24 Å inwards. One Cu atom moves into the empty site and leaves its own, so the defect is an antisite beside a vacancy of Cu. The distances that shorten by 0.4 Å or more, to under 3.6 Å, are 1 Cu–Cu from 4.11 to 2.50 Å, 1 Cu–Sn from 4.88 to 2.70 Å and 2 Cu–Sn from 5.01 to 2.96 Å.", "The final run's finer k-points lowered the vacancy's energy by 0.10 eV, which is included. One Cu lies 6.4 Å away, about as far as the supercell reaches, yet its bond to one Cu, which is 4.9 Å from the defect, goes from 2.91 to 3.01 Å. So the distortion may be that of the defect and its copies together, and a lone one's may differ. A learned potential (PET-OMat) gave DFT its first guess. It also pushed the atoms around this vacancy to look for other minima, and the lowest that it reached in that way led DFT to the form that counts. Such a search can miss a still lower one. Also relaxed: the same site from its first guess, 0.37 eV higher (its largest move is Sn's 0.21 Å). That comparison is only on the relaxation's coarser k-points."]}, "run_times": {"this_property": ["The learned potential PET-OMat, relaxations of a supercell with a vacancy (53 atoms, 1 defect position): 40 s on 16 vCPUs (AMD EPYC).", "r²SCAN relaxation in a fixed cell, 3 runs (3×3×3 k-mesh, 4 steps): from 31 s to 2.1 min (both of those: 53 atoms) on 16 vCPUs, summing to 4.6 min.", "r²SCAN single point, 6 runs (53 atoms): from 38 s (3×3×3 k-mesh) to 8.0 min (192 k-points) on 16 vCPUs (Intel Xeon), summing to 19 min.", "r²SCAN single point, 2 runs (6 atoms): 10 s (243 k-points) and 35 s (1,728 k-points) on 4 vCPUs (Intel Xeon).", "Together these used 6.4 vCPU-hours.", "Its runs, timed or not, include those on the perfect crystal, but not any shared ones behind its element's energy."]}}